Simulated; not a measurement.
{"formula": "IrPdGe2", "space_group": "Pmc2_1", "property": "Bader charges", "method": {"name": "r²SCAN, with Bader's analysis of the density", "program": "our DFT code", "known_error": "In our tests on over 100 crystals, our DFT code's and VASP's mean charges of an element differed by 0.01 e in the median, and by about 0.3 e at most, in perchlorates, where our DFT code's match a calculation with all the electrons."}, "notes": ["Sites are numbered by element in the order of the structure's list, and are given only where an element's atoms differ by 0.05 e or more.", "A Bader charge is not an oxidation state: in a salt it's usually smaller, and in an alloy it also counts how the atoms share the space.", "Our own script averages the atoms' charges, and gives any maximum of the density on a bond between two like atoms of a non-metal or metalloid to those atoms.", "Electrons between the atoms, as in an electride, count as an atom's unless the density has a maximum there.", "The values leave out spin–orbit coupling."], "structure": {"cell": {"a": 3.631, "b": 6.266, "c": 5.573}, "sites": [["Ir", "2a", 0, 0.0469, 0], ["Pd", "2b", 0.5, 0.4448, 0.0007], ["Ge", "2a", 0, 0.3246, 0.3134], ["Ge", "2b", 0.5, 0.1599, 0.6926]], "relaxed_in": "r²SCAN", "starting_structure": "a calculated one from the Open Quantum Materials Database"}, "values": {"mean_charges_e": {"Ir": -0.66, "Pd": -0.34, "Ge": 0.5}, "charges_of_unlike_sites_e": {"Ge1": 0.46, "Ge2": 0.54}, "mean_basin_volumes_Å3": {"Ir": 18.7, "Pd": 16.9, "Ge": 13.9}}, "ground_state": {"method": "r²SCAN", "program": "our DFT code", "energy_above_hull_meV_per_atom": 0, "magnetic_order": "none"}, "run_times": {"this_property": ["Our DFT code, r²SCAN single point with Bader charges (8 atoms, 672 k-points): 54 s on 4 vCPUs (AMD EPYC)."]}}